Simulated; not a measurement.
{"formula": "NdMgSi2", "space_group": "I4_1/amd", "property": "optical response and colour of a metal", "method": {"name": "r²SCAN", "program": "our DFT code", "known_error": "In our tests on 21 metals, its reflectance near 633 nm missed the measured one by 4 percentage points in the median, but by 19 to 28 in copper, TiN and AuAl₂, and in an earlier test by 38 in VN."}, "notes": ["The spectrum is that of independent particles, without local fields or spin–orbit coupling. The free electrons' damping isn't calculated, but taken as 0.1 eV. The transitions between bands are smeared by 0.1 eV, and their lifetimes, which would smooth peaks and dips, are left out.", "A reflectance is a flat surface's at normal incidence, and the colour is that of its mirror reflection in daylight. They and ε are means over polarisations. The film is free-standing and has that mean ε, and the sunlight is AM1.5G. The sphere is far smaller than the wavelength, and a value for a range is a mean over photon energy. The dip is the lowest clear local minimum from 390 to 750 nm, and its place is only rough.", "The 4f electrons of Nd are held in the core, so every transition from or to them is missing.", "The lowest plasmon is taken as the first energy at which ε₁ rises through zero with an ε₂ under 2, or under 5 if that zero is sharp. The strongest peak of energy loss can lie far higher. Over 8 eV ε₁ often grazes zero, so the plasmon can be many eV wide, and another zero could have counted. Its energy hasn't been tested against measurement.", "The remaining notes are on the crystal's structure and ground state.", "Nd is calculated as trivalent, with its 4f electrons held in the core, so their moment and levels are left out. Its PAW file is pslibrary's, regenerated with an added f projector that was set by agreement with VASP."], "values": {"unscreened_plasma_energy_of_free_electrons_eV": 3.11, "least_unscreened_plasma_energy_over_polarisations_eV": 1.98, "polarisation_of_plasmon_and_onset": "across c", "lowest_plasmon_eV": 14.89, "interband_onset_eV": null, "reflectance_percent": {"450 nm": 51, "550 nm": 52, "633 nm": 52, "650 nm": 52}, "permittivity_at_633_nm": {"ε1": 3.8, "ε2": 22}, "dip_in_reflectance": {"wavelength_nm": 440, "reflectance_percent": 50}, "interband_ε2": {"0.5 eV": 57, "0.75 eV": 33, "1 eV": 28, "1.25 eV": 27, "1.5 eV": 23, "2 eV": 21, "3 eV": 19, "5 eV": 7.9}, "colour_CIELAB": {"L*": 77, "a*": -1, "b*": 1, "C*": 1}, "sunlight_absorbed_by_an_opaque_piece_percent": 44, "daylight_through_a_10_nm_film_percent": 21, "width_of_hyperbolic_range_eV": 0.0, "absorption_of_a_small_sphere_in_water_um2_per_um3": {"400 to 700 nm": 13, "700 to 1350 nm": 5.3}, "mean_interband_ε2_from_800_to_2500_nm": 31}, "structure": {"origin_choice": 2, "cell": {"a": 4.262, "c": 36.658}, "sites": [["Nd", "8e", 0, 0.25, 0.2975], ["Mg", "8e", 0, 0.25, 0.1249], ["Si", "8e", 0, 0.25, 0.7641], ["Si", "8e", 0, 0.25, 0.8271]], "relaxed_in": "r²SCAN", "starting_structure": "a calculated one from the Materials Project"}, "ground_state": {"method": "r²SCAN", "program": "our DFT code", "energy_above_hull_meV_per_atom": 0, "magnetic_order_without_4f_moments": "none"}, "notes_on_the_results": {"notes": ["The free electrons' plasma energy is 3.11 eV (3.5 across c and 2.0 along c). The plasmon is given for light polarised across c, where the crystal conducts best. That polarisation's ε₁ first rises through zero at 1.03 eV, but with an ε₂ of 28 that is too damped to count as a plasmon. The lowest zero that is sharp, or has little loss, is the plasmon at 14.89 eV.", "For light polarised across c, the ε₂ of the transitions between bands is already over 1 at 0.3 eV, the lowest energy that is looked at, so no onset is given. A clear window, in which it stays under 1 just above the plasmon, is looked for only where the plasmon lies under 5 eV.", "At 633 nm, by axis, ε is 4.7 + 18i across c and 2.1 + 29i along c. Depending on the polarisation, it reflects 48% across c and 59% along c, a contrast of 10 points by the unrounded values.", "The absorption of a small sphere of it in water has no strong, clear peak between 0.5 and 5 eV, but rises to 65 μm² per μm³ by 5 eV. The sphere's plasmon needs ε₁ near −3.5 and a small ε₂.", "From 0.3 eV, the lowest energy that is looked at, to 1.03 eV, ε₁ is negative for one polarisation and positive for another, and that is the widest of several such stretches. But to count as hyperbolic it has to be larger in size than ε₂ in both, and no such range is 0.05 eV wide. Within that stretch it comes nearest at 0.56 eV, where ε is −37 + 58i across c and 18 + 50i along c."]}, "run_times": {"this_property": ["Our DFT code, r²SCAN single point with independent-particle optics (16 atoms, 200 k-points, 115 empty bands): 26 min on 4 vCPUs (AMD EPYC)."]}}